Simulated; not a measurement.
{"material": "amorphous Si₀.₉B₀.₁O₁.₁₉N₀.₅₁ on 4H-SiC", "family": "amorphous insulators on GaN and silicon carbide", "design": {"channel": "4H-SiC", "host": "Si", "guest": "B", "share": 0.1, "nitrogen": 0.3}, "what": "one cell of amorphous Si₀.₉B₀.₁O₁.₁₉N₀.₅₁", "formula": "B5N23O53Si40", "method": "Quenched from the melt with the learned potential PET-MAD, which also gave the vibrations, and relaxed with its cell in r²SCAN (our DFT code). The gap with vibrations is from one snapshot, so its difference from the gap at rest is noisy. A gap is at Γ. It passes over one filled level for every 20 anions, and up to as many empty ones that are spread over fewer than ten atoms. The optical permittivity is from r²SCAN in VASP.", "check_against_measurements": {"summary": "Barriers for holes were compared with 18 photoemission values from three groups, mostly of simple oxides on GaN. A change of insulator within one group's values was 0.63 eV off, against 1.03 eV for predicting no change, but among the metal oxides alone it was hardly better than predicting no change. Barriers for electrons failed the same check (1.6 eV off, no better than no change), and oxynitrides, the interface's own dipole and the other properties are unchecked.", "properties": {"barrier for holes": {"bar": "missed, with an error in a change of 0.63 eV, where 0.5 was allowed and predicting no change gives 1.03", "least_change_taken_as_resolved": "0.65 eV"}}, "failed": {"barrier for electrons": "an error in a change of 1.63 eV, against a bar of 0.50 and 1.60 for predicting no change"}}, "known_limit": "Against 12 measured cases on GaN and SiC, ten of this method's conduction edges were within about 0.8 eV, as often high as low. MgO's was about 3 eV too low, and that of an oxide of Al and Ti 1.5 eV too high. So a change in the barrier for electrons between insulators was no better than predicting none.", "caveats": ["By our own rule, a cell is partly crystallised if its cations' strongest Bragg peak is over half a perfect crystal's. Glassy ones have 0.15 to 0.4 of it, and some lie between.", "The hybrid's gaps of these glasses can miss those of real films by about 2 eV either way. Silica's is 9.9 eV against a measured 8.9 (Afanas'ev and Stesmans, 2000), and MgO's barriers on GaN are 2.3 eV for holes and 0.1 for electrons, against a measured 1.2 and 2.8 (Supardan and colleagues, 2019)."], "quench_ps": 13.8, "partly_crystallised": false, "density_g_cm3": 2.287, "optical_permittivity_zz": 2.479, "gap_ev": {"r2scan": 4.466, "hse06": 5.428, "dielectric_dependent_pbe0": 7.602, "dielectric_dependent_pbe0_with_vibrations": 7.305}, "cations": {"B": {"anions_around": 3.0, "median_bond_angstrom": 1.357}, "Si": {"anions_around": 3.95, "median_bond_angstrom": 1.647}}, "largest_force_left_ev_angstrom": 0.027, "structure_from_learned_potential": {"lattice_angstrom": [[11.985, 0.0, 0.0], [0.0, 11.985, 0.0], [0.0, 0.0, 11.985]], "sites_fractional": [["B", 0.3509, 0.3393, 0.5325], ["Si", 0.5732, 0.2339, 0.2135], ["N", 0.578, 0.5387, 0.0381], ["Si", 0.8657, 0.8382, 0.8229], ["N", 0.9673, 0.8593, 0.7234], ["N", 0.6145, 0.9274, 0.4547], ["N", 0.7746, 0.5758, 0.3512], ["Si", 0.7057, 0.6032, 0.0152], ["Si", 0.9486, 0.6249, 0.9739], ["O", 0.9041, 0.1694, 0.2517], ["Si", 0.3968, 0.1671, 0.4045], ["N", 0.6609, 0.7768, 0.3204], ["B", 0.6798, 0.7277, 0.8059], ["N", 0.5354, 0.1018, 0.818], ["N", 0.4921, 0.7335, 0.5019], ["O", 0.6952, 0.6476, 0.5725], ["Si", 0.5209, 0.0026, 0.5299], ["O", 0.5062, 0.5485, 0.6318], ["O", 0.7416, 0.6582, 0.1343], ["Si", 0.8604, 0.4598, 0.3627], ["O", 0.861, 0.1521, 0.9517], ["O", 0.3558, 0.2019, 0.7476], ["O", 0.991, 0.9865, 0.9895], ["O", 0.5473, 0.498, 0.8266], ["O", 0.786, 0.3511, 0.316], ["Si", 0.3147, 0.5241, 0.0756], ["N", 0.2541, 0.2304, 0.1452], ["O", 0.1443, 0.7809, 0.1836], ["Si", 0.5028, 0.177, 0.9502], ["O", 0.5322, 0.1287, 0.5878], ["O", 0.0589, 0.4265, 0.5742], ["Si", 0.1386, 0.9103, 0.224], ["Si", 0.0157, 0.9625, 0.6386], ["O", 0.1491, 0.9617, 0.6631], ["O", 0.046, 0.5486, 0.918], ["Si", 0.9825, 0.205, 0.6669], ["O", 0.3623, 0.4997, 0.9524], ["N", 0.8844, 0.2875, 0.634], ["Si", 0.3695, 0.9589, 0.3095], ["Si", 0.8497, 0.4429, 0.8548], ["O", 0.5748, 0.5808, 0.2562], ["O", 0.2373, 0.9292, 0.3131], ["O", 0.809, 0.9377, 0.8966], ["Si", 0.0552, 0.5306, 0.7841], ["N", 0.9488, 0.7442, 0.8939], ["Si", 0.0528, 0.7654, 0.7941], ["O", 0.9612, 0.0766, 0.6901], ["Si", 0.3663, 0.1401, 0.1097], ["O", 0.7316, 0.3887, 0.8198], ["O", 0.1268, 0.5623, 0.2545], ["N", 0.0715, 0.2019, 0.0321], ["N", 0.3887, 0.485, 0.1784], ["O", 0.4955, 0.2191, 0.3258], ["Si", 0.9306, 0.9295, 0.3921], ["N", 0.3376, 0.9848, 0.7864], ["B", 0.1512, 0.2709, 0.0913], ["O", 0.2832, 0.1758, 0.3323], ["O", 0.1509, 0.4367, 0.7672], ["O", 0.8056, 0.0173, 0.112], ["Si", 0.5982, 0.3746, 0.8114], ["B", 0.5033, 0.7571, 0.8361], ["Si", 0.5369, 0.4275, 0.5799], ["Si", 0.5286, 0.4871, 0.1699], ["O", 0.1203, 0.3816, 0.1155], ["Si", 0.9376, 0.2547, 0.9979], ["Si", 0.1534, 0.3686, 0.6502], ["O", 0.6483, 0.4466, 0.5074], ["O", 0.1932, 0.3476, 0.3105], ["O", 0.0213, 0.9224, 0.2916], ["O", 0.6871, 0.1614, 0.2307], ["N", 0.3631, 0.1429, 0.9655], ["O", 0.6766, 0.6969, 0.9151], ["O", 0.2719, 0.3889, 0.5947], ["N", 0.9737, 0.4052, 0.2896], ["O", 0.3792, 0.0314, 0.1922], ["N", 0.5068, 0.1814, 0.0974], ["O", 0.3526, 0.228, 0.5172], ["N", 0.9228, 0.4928, 0.7403], ["O", 0.9936, 0.6465, 0.0998], ["O", 0.9341, 0.3448, 0.8991], ["Si", 0.5402, 0.8083, 0.3974], ["N", 0.8109, 0.9913, 0.3372], ["Si", 0.8611, 0.0221, 0.9893], ["Si", 0.798, 0.0835, 0.2323], ["Si", 0.6911, 0.6501, 0.2637], ["O", 0.5052, 0.9349, 0.649], ["O", 0.9957, 0.9699, 0.5052], ["Si", 0.7383, 0.5489, 0.4911], ["Si", 0.7325, 0.8812, 0.3891], ["O", 0.0908, 0.6516, 0.7321], ["O", 0.7624, 0.7808, 0.7559], ["O", 0.1661, 0.8275, 0.8366], ["O", 0.2139, 0.6097, 0.0673], ["O", 0.5895, 0.3671, 0.1934], ["O", 0.8522, 0.8254, 0.4372], ["N", 0.1693, 0.0614, 0.8759], ["O", 0.552, 0.2975, 0.9123], ["O", 0.1138, 0.2381, 0.6722], ["Si", 0.1031, 0.0602, 0.0046], ["Si", 0.8849, 0.3029, 0.2365], ["O", 0.1547, 0.9966, 0.1166], ["N", 0.5459, 0.3259, 0.6876], ["Si", 0.4774, 0.972, 0.7761], ["N", 0.4158, 0.029, 0.4293], ["Si", 0.4914, 0.1917, 0.7038], ["O", 0.4494, 0.6823, 0.8979], ["Si", 0.2026, 0.9485, 0.7881], ["Si", 0.1051, 0.4288, 0.2459], ["Si", 0.5599, 0.6671, 0.5965], ["B", 0.2443, 0.2559, 0.264], ["N", 0.8638, 0.4834, 0.5047], ["N", 0.8274, 0.545, 0.9593], ["O", 0.5091, 0.867, 0.8577], ["O", 0.5765, 0.7181, 0.7447], ["O", 0.4443, 0.8471, 0.3068], ["Si", 0.9256, 0.4195, 0.6126], ["Si", 0.1177, 0.6539, 0.1542], ["O", 0.4391, 0.3979, 0.4926], ["Si", 0.3041, 0.1132, 0.8431], ["Si", 0.4854, 0.5533, 0.9296], ["O", 0.8761, 0.3157, 0.102]]}, "structure_after_r2scan": {"lattice_angstrom": [[12.143, 0.016, 0.247], [0.016, 12.097, 0.157], [0.247, 0.157, 11.612]], "sites_fractional": [["B", 0.3599, 0.3405, 0.5291], ["Si", 0.5602, 0.2296, 0.2192], ["N", 0.5805, 0.5329, 0.042], ["Si", 0.8609, 0.8463, 0.8248], ["N", 0.9664, 0.8729, 0.7257], ["N", 0.6051, 0.9284, 0.4461], ["N", 0.7787, 0.5839, 0.3453], ["Si", 0.7056, 0.5976, 0.0121], ["Si", 0.9453, 0.6261, 0.9758], ["O", 0.8911, 0.1757, 0.2598], ["Si", 0.3751, 0.1558, 0.4127], ["N", 0.6582, 0.7769, 0.3177], ["B", 0.6802, 0.7325, 0.7998], ["N", 0.5349, 0.0925, 0.8205], ["N", 0.4904, 0.7299, 0.5066], ["O", 0.6955, 0.6474, 0.5742], ["Si", 0.5136, 0.9997, 0.5289], ["O", 0.5095, 0.5399, 0.6327], ["O", 0.7379, 0.6618, 0.1267], ["Si", 0.8605, 0.4669, 0.3524], ["O", 0.878, 0.157, 0.9373], ["O", 0.3644, 0.2022, 0.7487], ["O", 0.9888, 0.99, 0.0027], ["O", 0.5604, 0.4857, 0.8285], ["O", 0.7807, 0.3657, 0.3065], ["Si", 0.3158, 0.5211, 0.08], ["N", 0.2508, 0.2231, 0.153], ["O", 0.1433, 0.7743, 0.1813], ["Si", 0.5038, 0.1686, 0.9526], ["O", 0.5264, 0.1255, 0.5818], ["O", 0.0691, 0.4399, 0.5572], ["Si", 0.1359, 0.9006, 0.2263], ["Si", 0.0205, 0.9727, 0.6358], ["O", 0.1525, 0.965, 0.6568], ["O", 0.0453, 0.5585, 0.9123], ["Si", 0.9982, 0.2186, 0.6618], ["O", 0.3705, 0.4841, 0.9573], ["N", 0.8999, 0.2971, 0.6264], ["Si", 0.3587, 0.949, 0.3179], ["Si", 0.8588, 0.4441, 0.8514], ["O", 0.5777, 0.5762, 0.2644], ["O", 0.2293, 0.9133, 0.3204], ["O", 0.8099, 0.9469, 0.901], ["Si", 0.0566, 0.5458, 0.7741], ["N", 0.9396, 0.7482, 0.8957], ["Si", 0.0478, 0.776, 0.7945], ["O", 0.9798, 0.0909, 0.6863], ["Si", 0.3617, 0.1348, 0.116], ["O", 0.745, 0.3839, 0.8197], ["O", 0.1276, 0.5553, 0.256], ["N", 0.0754, 0.2024, 0.0358], ["N", 0.3869, 0.4957, 0.1896], ["O", 0.4703, 0.2094, 0.3263], ["Si", 0.9225, 0.9285, 0.3932], ["N", 0.3372, 0.9846, 0.7869], ["B", 0.1555, 0.2683, 0.0931], ["O", 0.259, 0.1607, 0.3483], ["O", 0.1564, 0.459, 0.7533], ["O", 0.7939, 0.0392, 0.1093], ["Si", 0.6138, 0.3643, 0.8132], ["B", 0.5014, 0.7492, 0.838], ["Si", 0.548, 0.4213, 0.581], ["Si", 0.525, 0.4868, 0.1801], ["O", 0.1314, 0.3807, 0.1123], ["Si", 0.9481, 0.2567, 0.9911], ["Si", 0.1624, 0.3876, 0.6374], ["O", 0.6611, 0.4482, 0.51], ["O", 0.1811, 0.3371, 0.3187], ["O", 0.0154, 0.9129, 0.2905], ["O", 0.6746, 0.1646, 0.2468], ["N", 0.3635, 0.1395, 0.9681], ["O", 0.6788, 0.6898, 0.9081], ["O", 0.2827, 0.4051, 0.5804], ["N", 0.971, 0.404, 0.2812], ["O", 0.3695, 0.0248, 0.1986], ["N", 0.5021, 0.1728, 0.1025], ["O", 0.3426, 0.2308, 0.5214], ["N", 0.9294, 0.5016, 0.732], ["O", 0.9945, 0.6421, 0.1029], ["O", 0.9498, 0.3509, 0.8913], ["Si", 0.536, 0.8069, 0.3969], ["N", 0.8066, 0.9905, 0.3362], ["Si", 0.8635, 0.0317, 0.9889], ["Si", 0.7873, 0.0925, 0.2381], ["Si", 0.6887, 0.6515, 0.2613], ["O", 0.5088, 0.9301, 0.6519], ["O", 0.9887, 0.9739, 0.5022], ["Si", 0.7454, 0.5536, 0.4906], ["Si", 0.7265, 0.88, 0.387], ["O", 0.0864, 0.6693, 0.7219], ["O", 0.7572, 0.7997, 0.7543], ["O", 0.1585, 0.834, 0.8402], ["O", 0.2163, 0.6059, 0.0617], ["O", 0.5745, 0.3621, 0.2024], ["O", 0.8419, 0.8265, 0.4428], ["N", 0.1695, 0.0642, 0.8751], ["O", 0.5681, 0.2829, 0.9165], ["O", 0.1255, 0.2575, 0.6688], ["Si", 0.1022, 0.0603, 0.0091], ["Si", 0.8798, 0.3072, 0.2329], ["O", 0.1559, 0.9919, 0.1188], ["N", 0.5607, 0.3169, 0.6892], ["Si", 0.475, 0.9659, 0.7813], ["N", 0.3996, 0.0195, 0.4403], ["Si", 0.4981, 0.1868, 0.7043], ["O", 0.452, 0.6674, 0.8981], ["Si", 0.2025, 0.952, 0.7861], ["Si", 0.1051, 0.4236, 0.2463], ["Si", 0.5601, 0.6609, 0.5981], ["B", 0.2307, 0.2438, 0.2749], ["N", 0.8709, 0.4918, 0.4968], ["N", 0.83, 0.5411, 0.9603], ["O", 0.4999, 0.8568, 0.8639], ["O", 0.5779, 0.7187, 0.7414], ["O", 0.4391, 0.8435, 0.309], ["Si", 0.9374, 0.4289, 0.6029], ["Si", 0.1181, 0.6486, 0.1522], ["O", 0.459, 0.3828, 0.4922], ["Si", 0.305, 0.1123, 0.8444], ["Si", 0.4918, 0.5404, 0.9316], ["O", 0.8758, 0.3133, 0.0942]]}, "run_times": ["r²SCAN and HSE06 on the channel's crystal in our DFT code (8 atoms): 8 s on 16 vCPUs (Intel Xeon).", "melt, quench and vibrations of the glass with PET-MAD, 6 runs (121 atoms): 959 to 3,407 s each on 4 vCPUs (AMD EPYC, Intel Xeon).", "r²SCAN relaxation of the glass in our DFT code, 6 runs (121 atoms): 164 to 285 s each on 16 vCPUs (AMD EPYC, Intel Xeon).", "levels of the glass in our DFT code, once with HSE06 and twice with dielectric-dependent PBE0, 6 runs (121 atoms): 162 to 346 s each on 16 vCPUs (AMD EPYC, Intel Xeon).", "melt and quench of the insulator on the channel with PET-MAD, 10 runs (289 atoms): 600 to 1,843 s each on 16 vCPUs (Intel Xeon).", "r²SCAN relaxation of the stack in our DFT code, 10 runs (385 atoms): 162 to 666 s each on 16 vCPUs (AMD EPYC, Intel Xeon)."]}